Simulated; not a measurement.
{"formula": "K3Zn2F7", "space_group": "I4/mmm", "property": "point defect", "of": {"defect": "F vacancy", "site": ["F", "2b", 0, 0, 0.5]}, "method": {"name": "DD-RSH-CAM supercell at one k-point, with the atoms held where r²SCAN left them after a search in PBEsol, and corrected for its size", "program": "VASP 6.6.1, with our DFT code for the band gap and the permittivities, and pydefect 0.10.1 for the correction", "known_error": "Seven anion vacancies' levels were 0.2 eV from measured ones on average."}, "notes": ["Charges from +1 to −1 were calculated, in a supercell of 108 atoms whose images lie 12.1 Å apart. There, at one mean-value k-point, away from Γ, VASP relaxed nine defect structures with PBEsol, and then, with r²SCAN, the best at each charge that the defect held. A relaxation stops, often at its first step in the second functional, once it is predicted to gain under 4 meV more in the first or 8 meV in the second, and that gain is counted. One that runs out of steps may have up to 50 meV left. The size correction (after Kumagai and Oba) uses a static permittivity of 5.9 to 8.2 by axis. Of three sites it is on the one that is lowest at a charge of +1, by 0.17 and 0.18 eV in PBEsol. Its other charges were started only there, and on another site its levels may differ.", "In our tests on seven alkali halides, DD-RSH-CAM's gap was within 0.45 eV of the measured one in five, and 0.8 and 1.3 eV too wide in the two fluorides. So this gap may be too wide, and levels may lie nearer one edge or both than is given.", "The remaining notes are on the crystal's structure and ground state.", "The gap of a halide in r²SCAN is typically 25 to 35% too narrow, by our tests."], "values": {"host_band_gap_eV": 11.25, "stable_charges": [1, -1], "transition_levels": [{"charges": "+1/-1", "above_valence_band_eV": 8.39, "below_conduction_band_eV": 2.86}]}, "structure": {"cell": {"a": 4.05, "c": 21.085}, "sites": [["K", "2a", 0, 0, 0], ["K", "4e", 0, 0, 0.1844], ["Zn", "4e", 0, 0, 0.4035], ["F", "2b", 0, 0, 0.5], ["F", "4e", 0, 0, 0.3083], ["F", "8g", 0, 0.5, 0.0949]], "relaxed_in": "r²SCAN", "starting_structure": "a measured one from the Crystallography Open Database"}, "ground_state": {"method": "r²SCAN", "program": "our DFT code", "energy_above_hull_meV_per_atom": 0, "magnetic_order": "none"}, "notes_on_the_results": {"notes": ["VASP then ran DD-RSH-CAM on three of the defect's structures and on the perfect cell, with the atoms held. Those are the states that were stable in r²SCAN or might become so, and the hybrid hasn't tested any other charge. The valence-band top is the perfect cell's highest level, moved by r²SCAN's step from its k-point to the true top, and the gap of 11.2 eV is DD-RSH-CAM's by our DFT code. DD-RSH-CAM's share of exact exchange falls from 100% at short range to 46% at long range, which is the inverse of the crystal's electronic permittivity, and is half way between at 0.3 Å.", "As the Fermi level rises through the gap, the defect's charge goes from +1 to −1. (+1/−1) lies 8.39 eV above the valence-band top and 2.86 eV below the conduction-band bottom. It takes more than one electron at once (negative U), and there the charge 0 lies 0.15 eV higher.", "Counting from the valence-band top, the study from r²SCAN's energies, in HSE06's gap of 6.6 eV, has (+1/−1) at 4.88 eV. That puts (+1/−1) 1.75 eV below HSE06's conduction-band bottom.", "At a charge of +1, its 2 nearest Zn (at first 2.04 Å away) move about 0.15 Å outwards. At a charge of −1, its 2 nearest Zn (at first 2.04 Å away) move about 0.8 Å inwards."]}, "run_times": {"this_property": ["Our DFT code, r²SCAN DFPT permittivity and Born charges with their ground state (12 atoms, 64 k-points, further k-points of its own for the field's response): 8 s on 16 vCPUs (AMD EPYC).", "Our DFT code, RPA@r²SCAN dielectric matrix at one q-point with its ground state (12 atoms, 9 k-points, 721 empty bands, 150 eV screening cutoff): 12 s on 16 vCPUs (AMD EPYC).", "Our DFT code, DD-RSH-CAM single point (12 atoms, 49 k-points): 21 s on 16 vCPUs (AMD EPYC).", "Our DFT code, DD-RSH-CAM's screened stand-in single point with band energies (12 atoms, 49 k-points, bands at 2 k-points): 32 s on 16 vCPUs (AMD EPYC).", "Our DFT code, r²SCAN single point (12 atoms, 64 k-points): 5 s on 4 vCPUs (Intel Xeon 6975P-C).", "Our DFT code, HSE06 single point with band energies (12 atoms, 49 k-points, bands at 2 k-points): 28 s on 16 vCPUs (AMD EPYC).", "Our DFT code, r²SCAN single point with band energies (12 atoms, 147 k-points, bands at 4 k-points): 5 s on 4 vCPUs (Intel Xeon 6975P-C).", "Our DFT code, r²SCAN DFPT Γ-point phonons, permittivity and Born charges with their ground state (12 atoms, 64 k-points, further k-points of its own for the field's response): 53 s on 4 vCPUs (Intel Xeon 6975P-C).", "pydefect, finite-size charge corrections, 10 runs: 2 to 5 s each on 4 vCPUs, summing to 29 s.", "Its runs, timed or not, include those on the perfect crystal, and the semilocal search for the defect's structures."]}}